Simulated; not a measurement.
{"conductor": "Al (fcc)", "grain_boundary": "asymmetric 48.9° boundary (1 -4 0)/(-10 -2 7) (Σ51)", "series": ["Asymmetric high-angle grain boundaries in Al (fcc)", "The asymmetric 48.9° boundary (1 -4 0)/(-10 -2 7) (Σ51) in cubic conductors"], "method_of_the_energies": "Plane-wave PAW DFT in our DFT code, at 0 K, without vibrations or spin–orbit coupling. The periodic cell has 200 atoms, and two boundaries about 17 Å apart, which an inversion makes alike. r²SCAN relaxed its atoms (to 0.015 eV/Å, on a coarser mesh, and without the program's test for saddles) and its third vector. The energies are single points on a mesh of 252 k-points in the whole zone, in 3 layers along the normal, with a Gaussian smearing of 0.15 eV extrapolated to none, and with the search for lower electronic states on. Those in PBEsol and RPBE are on r²SCAN's structures, scaled evenly to each method's own bulk volume. The plane waves fade out smoothly around 450 eV in r²SCAN, 450 eV in PBEsol and 450 eV in RPBE. The boundary's energy is the excess over the perfect crystal, on the same k-points in the plane, so that much of their error cancels.", "method_of_the_resistance": "Landauer transmission at zero bias between two semi-infinite perfect crystals, from plane-wave PAW DFT in our DFT code, in r²SCAN, PBEsol and LAK (the meta-GGA of Lebeda, Aschebrock and Kümmel), all on one structure. The junction's potential comes from a slab of 286 atoms, with about 15 Å or more of each crystal, k-points that span 38 Å or more, a Gaussian smearing of 0.1 eV and no search for lower electronic states. Each crystal's potential comes from a bulk run of its own. The plane waves fade out smoothly around 300 eV in r²SCAN, 300 eV in PBEsol and 570 eV in LAK. The conductance per area, G, is averaged over the electrons' energies at 300 K, with the atoms at rest, and is summed over 52 inequivalent k-points in r²SCAN, on a fixed mesh of 10×10. With G₁ and G₂ the perfect crystals' ballistic conductances, the specific resistance is 1/G − (1/G₁ + 1/G₂)/2, a formula that takes the arriving electrons' directions to be randomised. 1 fΩ m² is 10⁻¹⁵ Ω m². The junction is one boundary of the periodic cell, cut midway to the next on each side, and not relaxed again. The program's second, refined self-consistent run was left out.", "structure_found_by": "Learned potentials only proposed the structures. 2 independent searches, and one more from their best, made 2,801 trials on the learned NEP89 and PET-MAD-XS, many with annealing, that varied the grains' slide and the boundary's number of atoms. The learned PET-MAD ranked the best. r²SCAN relaxed 5 candidates, and this is the lowest that ended soundly, as the relaxation's mesh ranked them. No larger repeat was tried, and the search kept the boundary to a layer about 10 Å thick.", "tests": "These tests began from our usual meshes, which have a single layer of k-points along the normal. We tested one randomly drawn high-angle boundary in each of nine conductors, in r²SCAN. Grains about 1.7 times as thick changed the energy by at most 3%. Outside MoSi2, they changed the resistance by 4% in Cu and by under 2% in the rest. In six, 18 Å of each crystal in place of 11, and a finer sum over k-points, each changed the resistance by under 1%. MoSi2's changed by 7% with a longer slab and by 2% with a finer sum. Searches twice as long, from other seeds, changed the energy by at most 1.9% for eight boundaries in elemental metals and eight in compounds, but two of their resistances by 5 and 9%. For one boundary each in CoAl, RhAl, IrAl, NiSi and NiSi2, 22 Å of each crystal in place of 15 changed the resistance by at most 0.4%, though a crystal's potential had strayed by up to 0.5 eV. On 15 ordered grain boundaries in 11 conductors, 25 Å of each crystal in the slab changed the resistance by at most 0.5%. As a second code, SIESTA with TBtrans repeated 21 of our smaller general boundaries and faults in PBEsol, on the same structures and by the same formula. Of those, 9 had guests, and all were drawn at random. Our DFT code's whole resistance differed from SIESTA's by a median 0.9%, and by at most 19%.", "lab_check": "This method missed its lab check. As a share of what measured polycrystals show for each boundary crossed, which is itself uncertain by up to twofold, the median resistance of three to five clean general boundaries was about 110% in Al, 30% in Cu and 30% in Ni. Against less certain measurements it was about 110% in Ag, 50% in Au and 90% in Mo. In Zn the search gave too few boundaries to compare. Earlier studies by this method missed too, as real boundaries in bulk metals resisted more than the calculated ones. These energies haven't been compared with measurements.", "geometry": {"chosen": "At random, from the boundaries with unlike planes on the two sides that fit a small periodic cell, are turned by over 15° and lie over 10° from a symmetric one, leaving out those near Σ3 to Σ11. It stands for a general boundary, but isn't a draw from a real film's.", "lower grain": {"plane": "(1 -4 0)", "along_x": "[4 1 -3]"}, "upper grain": {"plane": "(-10 -2 7)", "along_x": "[1 -5 0]"}, "disorientation_deg": 48.9, "that_smallest_equivalent_rotation's_axis_from_the_boundary's_normal_deg": 46, "sigma": 51, "largest_strain_of_either_grain_in_the_plane_percent": 0.0, "r²SCAN_lattice_constants_A": [3.995, 3.995, 3.995]}, "energy_J_m2": {"r²SCAN": 0.68, "PBEsol": 0.57, "RPBE": 0.5}, "resistance": {"r²SCAN": {"specific_resistance_fOhm_m2": 0.406, "conductance_per_fOhm_m2": 0.9022, "perfect_crystal's_ballistic_conductance_per_fOhm_m2": {"lower grain": 1.46, "upper grain": 1.39}, "percent_of_channels_reflected": {"lower grain": 38.1, "upper grain": 35.1}, "percent_that_must_reflect_for_want_of_a_channel_at_the_same_wavevector_of_this_cell": {"lower grain": 6.0, "upper grain": 2.0}, "change_in_the_resistance_on_every_other_k_point_percent": 0.4}, "PBEsol": {"specific_resistance_fOhm_m2": 0.347, "conductance_per_fOhm_m2": 0.9878, "perfect_crystal's_ballistic_conductance_per_fOhm_m2": {"lower grain": 1.54, "upper grain": 1.47}, "percent_of_channels_reflected": {"lower grain": 35.8, "upper grain": 32.7}, "percent_that_must_reflect_for_want_of_a_channel_at_the_same_wavevector_of_this_cell": {"lower grain": 6.0, "upper grain": 2.0}, "change_in_the_resistance_on_every_other_k_point_percent": 3.4}, "LAK": {"specific_resistance_fOhm_m2": 0.423, "conductance_per_fOhm_m2": 0.8767, "perfect_crystal's_ballistic_conductance_per_fOhm_m2": {"lower grain": 1.43, "upper grain": 1.36}, "percent_of_channels_reflected": {"lower grain": 38.7, "upper grain": 35.5}, "percent_that_must_reflect_for_want_of_a_channel_at_the_same_wavevector_of_this_cell": {"lower grain": 7.0, "upper grain": 2.0}, "change_in_the_resistance_on_every_other_k_point_percent": 0.2}}, "its_range_across_methods_as_percent_of_their_mean": 19.4, "resistivity_that_one_such_boundary_across_a_line_every_10_nm_would_add_uOhm_cm": {"r²SCAN": 4.06, "PBEsol": 3.47, "LAK": 4.23}, "resistance_over_that_of_a_wall_that_scatters_every_electron_at_random": {"r²SCAN": 0.58, "PBEsol": 0.52, "LAK": 0.59}, "copper_by_the_same_methods": {"of": "the same boundary", "specific_resistance_fOhm_m2": {"r²SCAN": 0.196, "PBEsol": 0.195, "LAK": 0.204}, "this_one's_over_that": {"r²SCAN": 2.1, "PBEsol": 1.8, "LAK": 2.1}}, "another_form_of_this_boundary": {"about": "In r²SCAN, the highest form on which one of the searches ended, as the relaxation's mesh ranked them.", "energy_J_m2": 0.69, "specific_resistance_fOhm_m2": 0.401}, "the_boundary": {"about": "In r²SCAN, against the perfect crystal with as many atoms. An atom is disturbed if its dozen or so nearest neighbours lie, as a root mean square, over 0.28 Å from their places on either side.", "repeat's_area_A2": 98.7, "excess_volume_A3_per_A2": 0.44, "disturbed_atoms_per_nm2": 34.5, "thickness_of_their_layer_A": 6.9, "change_in_pairs_within_3.41_A_per_nm2": {"Al–Al": -16.2}, "shortest_distances_A": {"Al–Al": {"here": 2.59, "in_the_bulk": 2.82}}, "roomiest_hole's_distance_to_its_atoms_A": {"here": 2.22, "in_the_bulk": 2.0}}, "structure": {"repeat_in_the_plane_A": [[10.1844, 0.0, 0.0], [3.1337, 9.6903, 0.0]], "lower_crystal": {"fills_the_heights_below_A": 0.0, "vectors_A": [[-2.3502, 3.2301, 0.0], [-7.8342, -3.2301, 0.0], [2.742, -0.475, 0.4844]], "atoms_A": [["Al", 2.938, 8.313, -0.242]]}, "atoms_between_A": [["Al", 10.387, 1.364, 0.226], ["Al", 8.03, 4.609, 0.24], ["Al", 5.69, 7.856, 0.267], ["Al", 10.774, 4.124, 0.718], ["Al", 8.417, 7.384, 0.731], ["Al", 2.962, 0.898, 0.736], ["Al", 3.34, 3.649, 1.206], ["Al", 11.157, 6.909, 1.215], ["Al", 5.677, 0.429, 1.233], ["Al", 11.545, 9.646, 1.693], ["Al", 3.722, 6.434, 1.7], ["Al", 6.08, 3.167, 1.704], ["Al", 8.808, 2.677, 2.139], ["Al", 6.459, 5.952, 2.156], ["Al", 4.126, 9.177, 2.202], ["Al", 9.206, 5.496, 2.642], ["Al", 1.418, 2.183, 2.657], ["Al", 6.859, 8.728, 2.736], ["Al", 1.767, 5.011, 3.107], ["Al", 9.575, 8.237, 3.195], ["Al", 4.133, 1.738, 3.242], ["Al", 4.52, 4.519, 3.585], ["Al", 12.308, 7.775, 3.639], ["Al", 6.838, 1.257, 3.678], ["Al", 7.276, 4.06, 4.081], ["Al", 4.894, 7.313, 4.121], ["Al", 9.621, 0.743, 4.136], ["Al", 10.035, 3.55, 4.406], ["Al", 7.63, 6.825, 4.567], ["Al", 2.2, 0.295, 4.8], ["Al", 2.554, 3.117, 5.073], ["Al", 10.333, 6.297, 5.144], ["Al", 7.981, 9.521, 5.399], ["Al", 2.923, 5.91, 5.423], ["Al", 5.332, 2.726, 5.628], ["Al", 10.711, 8.966, 5.656], ["Al", 8.117, 2.188, 5.928], ["Al", 5.742, 5.482, 5.963], ["Al", 3.445, 8.488, 6.249], ["Al", 0.589, 1.784, 6.471], ["Al", 9.643, 4.361, 6.853], ["Al", 8.03, 6.696, 7.225], ["Al", 3.669, 4.285, 7.316], ["Al", 3.325, 1.523, 7.34], ["Al", 6.235, 1.033, 7.536], ["Al", 5.934, 8.523, 7.718], ["Al", 11.728, 6.332, 7.732], ["Al", 8.843, 0.266, 7.763], ["Al", 7.203, 3.884, 7.792], ["Al", 1.339, 3.492, 8.513], ["Al", 5.534, 5.895, 8.628], ["Al", 9.893, 8.241, 8.661], ["Al", 1.033, 0.749, 8.93], ["Al", 3.539, 7.764, 9.162], ["Al", 5.091, 2.975, 9.175], ["Al", 9.462, 5.41, 9.282], ["Al", 4.662, 0.253, 9.535], ["Al", 9.055, 2.576, 9.584], ["Al", 3.187, 5.008, 9.892], ["Al", 7.508, 7.26, 9.979], ["Al", 11.832, 9.563, 10.324], ["Al", 2.815, 2.172, 10.429], ["Al", 7.108, 4.474, 10.508], ["Al", 11.427, 6.827, 10.625], ["Al", 5.532, 9.06, 10.821], ["Al", 6.729, 1.706, 10.986], ["Al", 11.014, 4.051, 11.175], ["Al", 5.152, 6.367, 11.328], ["Al", 9.453, 8.665, 11.466], ["Al", 0.459, 1.3, 11.67], ["Al", 4.764, 3.613, 11.839], ["Al", 9.065, 5.922, 11.976], ["Al", 3.208, 8.21, 12.118], ["Al", 4.375, 0.83, 12.308], ["Al", 8.678, 3.151, 12.435], ["Al", 2.794, 5.478, 12.623], ["Al", 7.115, 7.777, 12.775], ["Al", 8.283, 0.405, 12.991], ["Al", 2.412, 2.719, 13.121], ["Al", 6.724, 5.025, 13.265], ["Al", 11.029, 7.343, 13.409], ["Al", 5.154, 9.646, 13.585], ["Al", 6.329, 2.268, 13.744], ["Al", 10.633, 4.585, 13.916], ["Al", 4.765, 6.892, 14.078], ["Al", 9.069, 9.204, 14.243], ["Al", 10.247, 1.832, 14.406], ["Al", 4.371, 4.142, 14.569], ["Al", 8.682, 6.454, 14.717], ["Al", 12.993, 8.762, 14.882], ["Al", 3.978, 1.385, 15.048], ["Al", 8.287, 3.695, 15.202], ["Al", 2.408, 6.011, 15.366], ["Al", 6.719, 8.32, 15.531], ["Al", 7.894, 0.946, 15.707], ["Al", 2.02, 3.257, 15.86], ["Al", 6.331, 5.564, 16.013], ["Al", 10.642, 7.879, 16.175], ["Al", 1.628, 0.502, 16.34], ["Al", 5.939, 2.814, 16.502]], "upper_crystal": {"fills_the_heights_above_A": 16.583, "vectors_A": [[10.1844, 0.0, 0.0], [3.1337, 9.6903, 0.0], [4.3088, 2.3117, 0.1615]], "atoms_A": [["Al", 10.246, 5.125, 16.664]]}}, "run_times": ["r²SCAN relaxation of the bulk, in our DFT code (1 atoms): 5 s on 16 vCPUs (AMD EPYC).", "search for the boundary's low forms, on the learned potentials NEP89, PET-MAD-XS and PET-MAD, 3 runs: 1,840 to 2,237 s each on 32 vCPUs (AMD EPYC).", "r²SCAN relaxation of a form of the boundary, in our DFT code, 4 runs (186 to 190 atoms): 529 to 1,030 s each on 16 vCPUs (Intel Xeon).", "r²SCAN single points of the grains' perfect crystals, in our DFT code (1 atoms): 23 s on 16 vCPUs (AMD EPYC).", "r²SCAN relaxation of a form of the boundary, in our DFT code (200 atoms): 17 s on one H100.", "r²SCAN single point of the bicrystal, in our DFT code, 2 runs (188 to 200 atoms): 60 to 65 s each on one H100.", "r²SCAN single points of the grains' perfect crystals, in our DFT code (1 atoms): 28 s on one H100.", "PBEsol relaxation of the bulk, in our DFT code (1 atoms): 5 s on 16 vCPUs (AMD EPYC).", "PBEsol single point of the bicrystal, in our DFT code (200 atoms): 48 s on one H100.", "PBEsol single points of the grains' perfect crystals, in our DFT code (1 atoms): 23 s on one H100.", "RPBE relaxation of the bulk, in our DFT code (1 atoms): 6 s on 16 vCPUs (AMD EPYC).", "RPBE single point of the bicrystal, in our DFT code (200 atoms): 48 s on one H100.", "RPBE single points of the grains' perfect crystals, in our DFT code (1 atoms): 17 s on one H100.", "r²SCAN transmission in our DFT code, 2 runs (282 to 286 atoms): 68 to 69 s each on one H100.", "PBEsol transmission in our DFT code (286 atoms): 57 s on one H100.", "LAK transmission in our DFT code (286 atoms): 122 s on one H100."]}